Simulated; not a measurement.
{"formula": "HfTiMnFe", "space_group": "F-43m", "property": "relaxed structure and formation energy", "method": {"name": "r²SCAN", "program": "dft", "known_error": "On magnetic metals in our tests, it missed measured formation enthalpies by 0.08 eV per atom and volumes by 2% on average. Its competing phases and elements may have used any of our builds. Put on one zero, their energies agreed within 0.13 meV per atom in nine of ten, but about one magnetic run in fifty ended in another state."}, "notes": ["A learned potential took the relaxation's first steps, and DFT finished it. No distortion of lower symmetry was looked for, except any that an order of spins or orbitals brings, so the crystal may be unstable against one.", "The values with spin–orbit coupling rest on a further run, with no atom moved and the spins started along c. All the others leave it out.", "The hull is built from a list of measured and predicted phases of these elements, in the same method. Most of those were relaxed by a learned potential and then loosely by DFT, which in a few left the potential's cell as it was.", "In our tests the cohesive energies of 22 transition metals missed by 0.4 eV per atom on average, and a compound carries its elements' errors in proportion.", "The states at the Fermi level are averaged over about 0.1 eV.", "Our list of phases has no other structure of this formula, so none was compared.", "r²SCAN puts the magnetic metals Cr, Fe and Co too low in energy beside many of their compounds, so one that has been made can seem unstable, most of all where that element is among its competing phases. In our tests, the formation energies of CoSb, Co₂P, Zr₂Co, HfCo₂, FeGe, FeSi and Cr₃Si lay about 0.1 to 0.2 eV per atom above measured ones, but those of Pt's alloys with Cr or Fe (CrPt₃, FePt, FePt₃ and Fe₃Pt) lay about as far below.", "r²SCAN can give a metal moments that are too large, or that the real one lacks, and can choose the wrong order."], "structure": {"cell": {"a": 6.313}, "sites": [["Hf", "4a", 0, 0, 0], ["Ti", "4b", 0.5, 0.5, 0.5], ["Mn", "4c", 0.25, 0.25, 0.25], ["Fe", "4d", 0.75, 0.75, 0.75]], "relaxed_in": "r²SCAN", "before_relaxation": {"source": "a calculated one from the Alexandria database", "space_group": "F-43m", "cell": {"a": 6.113}, "sites": [["Hf", "4a", 0, 0, 0], ["Ti", "4b", 0.5, 0.5, 0.5], ["Mn", "4c", 0.25, 0.25, 0.25], ["Fe", "4d", 0.75, 0.75, 0.75]]}}, "values": {"formation_energy_eV_per_atom": -0.085, "energy_above_hull_meV_per_atom": 101, "cohesive_energy_eV_per_atom": 4.82, "band_gap_eV": 0.0, "states_at_fermi_level_per_eV_per_atom": 0.93, "unenhanced_sommerfeld_coefficient_mJ_per_K2_per_mol_of_atoms": 2.19, "density_g_per_cm3": 8.9, "volume_Å3_per_atom": 15.72, "magnetic_order": "ferrimagnetic", "kind_of_order_is_decided_in_this_method": true, "net_moment_μB_per_formula_unit": 2.88, "formation_energy_with_spin_orbit_eV_per_atom": -0.091, "band_gap_with_spin_orbit_eV": 0.0, "states_at_fermi_level_with_spin_orbit_per_eV_per_atom": 0.97, "dimensions_of_bonding": 3, "is_polar": false, "nearest_neighbours_Å": {"Hf–Fe": 2.73, "Hf–Mn": 2.73, "Ti–Mn": 2.73}, "neighbours": {"Hf": "4 Fe at 2.73 Å, 4 Mn at 2.73 Å and 6 Ti at 3.16 Å", "Ti": "4 Mn at 2.73 Å, 4 Fe at 2.73 Å and 6 Hf at 3.16 Å", "Mn": "4 Hf at 2.73 Å, 4 Ti at 2.73 Å and 6 Fe at 3.16 Å", "Fe": "4 Hf at 2.73 Å, 4 Ti at 2.73 Å and 6 Mn at 3.16 Å"}, "lowest_mixture_of_other_formulas": [{"formula": "TiFe", "space_group": "Pm-3m", "share_of_atoms": 0.5, "formation_energy_eV_per_atom": -0.228, "structure_is_from": "the Materials Project"}, {"formula": "HfMn2", "space_group": "P6_3/mmc", "share_of_atoms": 0.375, "formation_energy_eV_per_atom": -0.192, "structure_is_from": "the Materials Project"}, {"formula": "Hf", "share_of_atoms": 0.125}], "energy_above_that_mixture_meV_per_atom": 101}, "notes_on_the_results": {"notes": ["The formation energy is relative to hcp Hf, ω-Ti (lower in r²SCAN than its usual form), antiferromagnetic δ-Mn (lower in r²SCAN than its usual form) and ferromagnetic bcc Fe."]}, "run_times": {"relaxation_and_ground_state": ["The learned potential PET-OMat, first guess at the structure, which DFT may not use (4 atoms): 8 s on 4 vCPUs (AMD EPYC).", "r²SCAN single point, 8 runs (spin-polarised): from 10 s (4 atoms, 1,024 k-points, light settings) to 20 min (8 atoms, 512 k-points, light settings) on 4 vCPUs, summing to 26 min.", "r²SCAN single point (8 atoms, 512 k-points, spin-polarised, light settings): 2.6 min on 16 vCPUs (AMD EPYC).", "r²SCAN relaxation, 2 runs (4 atoms, spin-polarised): 15 s (8×8×8 k-mesh, 4 steps) and 19 s (9×9×9 k-mesh, 5 steps) on 4 vCPUs (Intel Xeon).", "r²SCAN relaxation, 2 runs (4 atoms, spin-polarised, 5 steps): 18 s (16×16×16 k-mesh) and 27 s (15×15×15 k-mesh) on 16 vCPUs.", "r²SCAN single point, 17 runs (light settings): from 4 s (4 atoms, 9×9×9 k-mesh, spin-polarised) to 55 s (8 atoms, 512 k-points, spin-polarised) on 4 vCPUs, summing to 5.7 min.", "r²SCAN single point with band energies (4 atoms, 15×15×15 k-mesh, bands at 132 k-points, spin-polarised): 53 s on 4 vCPUs (Intel Xeon).", "r²SCAN single point with density of states (4 atoms, 13×13×13 k-mesh, spin-polarised): 40 s on 4 vCPUs (Intel Xeon).", "r²SCAN+SOC single point with density of states (4 atoms, 13×13×13 k-mesh): 24 s on 16 vCPUs (AMD EPYC).", "Together these used 3.2 vCPU-hours."]}}